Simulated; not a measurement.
{"formula": "TbB4", "space_group": "P4/mbm", "property": "relaxed structure and ground state", "method": {"name": "r²SCANh", "program": "our DFT code", "in_general": "The crystal is relaxed with density functional theory in our DFT code, a plane-wave PAW code, using r²SCANh, a hybrid of r²SCAN with a tenth of exact exchange, with spin. DFT starts from a learned potential's guess (PET-MAD or PET-OMat) where that lies near the starting structure, and from the starting structure too where the guess goes far. A few collinear magnetic orders are tried wherever a moment survives, and the relaxation keeps the starting symmetry unless such an order lowers it. All this is at 0 K, for perfectly ordered crystals, without zero-point energy, spin–orbit coupling, a Hubbard U or long-range dispersion forces. Here r²SCAN relaxes each crystal first and searches its magnetic orders. r²SCANh then relaxes it again on a coarser k-mesh, and its energy is corrected to the usual mesh by the change that r²SCAN shows between the two. That leaves an error of about 2 meV per atom in an insulator, and up to 20 in a metal. Where both functionals give a crystal no moments and a gap of over 0.15 eV, and r²SCAN shows that the coarser mesh displaces its structure, that is corrected in the same way.", "caveats": ["Holding 4f in the core can leave false steps in formation energy against La and Lu, which keep it in the valence. We haven't measured them in r²SCANh. A frozen 4f shell overstates the lanthanides' contraction. In our r²SCAN tests against measured cells, insulators' volumes were typically 2% too large with Pr or Nd and 1 to 2% too small with Dy to Tm, against 0.5% too large with Y, La or Lu.", "Our PAW files hold the 4f electrons of Tb in the core, as those of a trivalent ion, so its 4f moments and levels are left out unless a method treats that shell by name."]}, "notes": ["Tb is calculated as trivalent, with its 4f electrons held in the core, so their moment and levels are left out. Its PAW file is pslibrary's, regenerated by Quantum ESPRESSO 7.5's atomic code with an added f projector that was set by agreement with VASP.", "Holding 4f in the core can leave false steps in formation energy against La and Lu, which keep it in the valence. We haven't measured them in r²SCANh. A frozen 4f shell overstates the lanthanides' contraction. In our r²SCAN tests against measured cells, insulators' volumes were typically 2% too large with Pr or Nd and 1 to 2% too small with Dy to Tm, against 0.5% too large with Y, La or Lu.", "r²SCANh began from r²SCAN's result, and ran on a coarser k-mesh. Its energy is corrected to the usual mesh by the change that r²SCAN shows between the two, which in a metal leaves it uncertain by 5 to 20 meV per atom."], "values": {"volume_Å3_per_atom": 10.14, "density_g_per_cm3": 6.62, "formation_energy_eV_per_atom": -0.679, "band_gap_eV": 0.0, "magnetic_order_without_4f_moments": "none"}, "structure": {"cell": {"a": 7.101, "c": 4.022}, "sites": [["Tb", "4g", 0.1809, 0.6809, 0], ["B", "4e", 0, 0, 0.204], ["B", "4h", 0.4129, 0.9129, 0.5], ["B", "8j", 0.0387, 0.1753, 0.5]], "relaxed_in": "r²SCANh", "starting_structure": "a measured one from the Crystallography Open Database", "before_relaxation": {"space_group": "P4/mbm", "cell": {"a": 7.12, "c": 4.031}, "sites": [["Tb", "4g", 0.183, 0.683, 0], ["B", "4e", 0, 0, 0.207], ["B", "4h", 0.418, 0.918, 0.5], ["B", "8j", 0.044, 0.176, 0.5]]}}, "measured": ["Measured at an unlisted temperature: a = 7.120 Å and c = 4.031 Å (Elf et al., Solid State Communications, 1981; COD 1511519). The relaxed volume is 0.8% smaller. In the measured cell, the relaxed fractional coordinates put every atom within 0.06 Å of its measured place."], "notes_on_the_results": {"notes": ["Relaxed TbB₄: space group P4/mbm, 20 atoms in the primitive cell, 10.14 Å³ per atom, 6.62 g/cm³", "Neighbours: Tb has 18 B at 2.73 to 3.08 Å and 5 Tb (1 at 3.63 and 4 at 3.68 Å). B1 has 5 B (1 at 1.64 and 4 at 1.74 Å) and 4 Tb at 2.73 Å. B2 has 3 B (2 at 1.72 and 1 at 1.75 Å) and 6 Tb (4 at 2.85 and 2 at 3.08 Å). B3 has 5 B (1 at 1.72, 2 at 1.74 and 2 at 1.80 Å) and 4 Tb (2 at 2.74 and 2 at 2.83 Å).", "Formation energy: −0.679 eV per atom, from hcp Tb (space group P6_3/mmc, with weak ferromagnetic 5d moments in r²SCANh) and α-rhombohedral B (space group R-3m).", "Magnetism: no moments. Tb's 4f moment is left out, since its 4f electrons are held in the core.", "r²SCAN had relaxed the crystal to 10.17 Å³ per atom.", "Band gap (r²SCANh): none, so it is a metal."]}, "run_times": {"this_calculation": ["Our DFT code, r²SCAN single point, 4 runs (20 atoms): from 7 s (48 k-points, spin-polarised) to 38 s (160 k-points, spin-polarised, light settings) on 4 vCPUs, summing to 87 s.", "Our DFT code, r²SCAN single point, 2 runs (20 atoms, 432 k-points): 4 to 5 s each on 16 vCPUs (AMD EPYC).", "Our DFT code, r²SCAN relaxation (20 atoms, 180 k-points, 5 steps): 5 s on 16 vCPUs (AMD EPYC).", "Our DFT code, r²SCANh relaxation (20 atoms, 54 k-points, 6 steps): 8.8 min on 16 vCPUs (Intel Xeon).", "Together these used 2.5 vCPU-hours."]}}